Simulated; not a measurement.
{"property": "capture of carriers at a defect's level", "host": "monoclinic HfO₂", "formula": "HfO2", "space_group": "P2_1/c", "defect": "S on a site of O next to an interstitial O", "symbol": "S_O–O_i", "level": "(+1/0)", "lies_on": "site 2 of O's 2 kinds (3 Hf at a mean 2.08 Å in the crystal)", "method": "Every value is calculated by DFT, and not measured, in our plane-wave PAW DFT code. Each is under its method's name: the screened hybrid HSE06; DD-r²SCAN, which is r²SCAN with a share of 1/ε∞ = 0.22 of unscreened exact exchange; the middle-range hybrid HISS; or plain r²SCAN, whose gap is too narrow. The cell has 144 sites, on r²SCAN's lattice, with one mean-value k-point and smooth cutoffs centred on 510 eV (HSE06 and HISS) and 540 eV (DD-r²SCAN and r²SCAN). Each charge's start came from a search of many sites, shapes and spins in r²SCAN and HSE06, on an earlier build. HSE06 relaxed those starts. To find two states that a downhill path joins, one charge's structure is then given the other charge and relaxed. Each method relaxed both states at those spins, and followed each along the line through the minima, with closed shells kept unpolarised. Lower electronic states were searched for at both minima's structures, and not at the other points. The points take a looser SCF tolerance than the default, which moved a test's energy by under 0.2 meV. Where the carrier leaves its orbital on the defect, the difference of the two curves is extended as a straight line. Levels have Kumagai and Oba's correction (Phys. Rev. B 89, 195205), and count from that method's own band edges. The ions beyond the cell are added, as a second vibration that a point charge displaces, to the relaxation energies, Huang–Rhys factors, light, barriers and cross-sections. Cross-sections follow Alkauskas, Yan and Van de Walle (Phys. Rev. B 90, 075202), on each method's anharmonic curves. All take HSE06's electron–phonon coupling with the bands within 26 meV of the edge, uncorrected for the cell's charge, and a point charge's Sommerfeld factor at HSE06's harmonic mean mass. That analysis is by our own code. There is no spin–orbit coupling, dispersion term, vibrational entropy or narrowing of the gap by vibrations.", "lab_check": {"result": "This kind missed most of the marks that were set before it was compared with measurements. Only its levels passed. The figures are HSE06's, mostly for Si, Ge and GaN, and no gate oxide or silicon nitride was checked.", "levels": "Passed in HSE06 and DD-r²SCAN, and missed in the other two. 55 of 57 were found, and missed by 0.13 eV on average (10% of the gap), and by up to 0.67. DD-r²SCAN's missed by 0.13, HISS's by 0.18 and r²SCAN's by 0.28. Differences within a host missed by 0.14 eV, which is 90% of their mean size, though those over 0.2 eV had the right sign in 93% of pairs. The only three in oxides (Ga₂O₃ and ZnO) were all about 0.4 eV too shallow (34 to 71% of their depth). HSE06's gaps of GaN and AlN are 8% too narrow, and the other hybrids' 5 to 16% too wide. Oxides' gaps may be further off.", "relaxation_energies": "Missed. 20 were too large by 0.17 eV on average (53% of the measured mean), as an offset and not a factor, and the other hybrids' were larger still. In GaN about 0.07 eV of that comes from how the measured ones are defined. Changes within a host were good to 28%, and those over 0.1 eV had the right sign in 96% of pairs. Ten phonon energies were 37% too low, largely as they leave out the ions beyond the cell.", "light": "Missed. All 16 energies were too low, by 0.45 eV on average (17%; DD-r²SCAN's missed by 12% and HISS's by 11%) and by up to 1.3 in ZnO, though changes over 0.2 eV within a host all had the right sign. Ten widths in GaN were within 11% on average, but their order was unreliable.", "cross_sections": "Missed badly. 30 of 44 got a value. The 16 that release under three times their relaxation energy were off by a median factor of 10, and by up to 10⁵. The other 14 were off by a median factor of about 6,000, and by up to 10¹⁰ or more, nearly all too low, as were all 7 at attractive centres.", "barriers": "Missed. The cross-sections' own had a value for only 11, which missed by 0.02 eV on average, or as much as their size. Of the 16 classical barriers on the curves, 8 were under 0.1 eV, and the rest were 0.12 to 2.3 eV. So a high barrier or a small cross-section here doesn't show that the real capture is slow."}, "known_error": "A random sample, of 69 levels of 25 defects, was repeated in HSE06 in a cell about twice as large, at one k-point. In gaps over 2 eV the levels moved by 0.3% of the gap on average, the relaxation energies by 1.5% of their mean and the barriers by 5% of theirs. In narrower gaps those were 1.3%, 7% and 27%, the last mostly in a few cases. Cross-sections typically moved under twofold, but at worst by over 10⁵ (in Ge). By the later, fuller set of those repeats, about one in nine distances between the minima, and one in seven Huang–Rhys factors, moved by 10% or more. Searching 26 crossings in all coordinates changed their barriers by about 20% of their mean, and lowered 5 by over 0.1 eV. In a small cell, VASP's HSE06 repeated 172 sums of the two relaxation energies to 0.3% of their mean in the wider gaps, and to 0.5% in the narrower. In one more it ended in another electronic state, and was 55% higher. A barrier that rests on an extended curve is rough. Searching 61 defects again, with three times the random moves, found a lower state at 7 of their 183 stable charges (4%).", "definitions": "Q is the mass-weighted distance along the straight line from the higher charge's minimum (x = 0) to the lower's (x = 1). A charge's relaxation energy is its energy at the other's structure above its own minimum. Its phonon energy is from the cell's curvature along Q about that minimum, and its Huang–Rhys factor counts the phonons in its relaxation. A barrier on the curves is the least classical energy at which the two states meet, with the carrier at its band's edge. Tunnelling or a crossing off the line can make a real activation energy far lower, and a repulsive centre's field adds to it. Marcus's is (released − λ)²/4λ, for the mean relaxation energy λ, where the two are within twofold. A capture is inverted if it releases more than the final charge's relaxation energy. Light's energies are vertical ones, between the level and that band's edge. They're given where they lie in the gap and both charges keep the carrier on the defect, and don't show that it glows. A width is at half height, for a Gaussian. It takes one vibration along the line for all those in the cell, and so is narrower than they would give wherever soft and stiff ones both take part. A cross-section is for direct capture by many phonons alone, into one final structure, and is the coefficient over √(3kT/m), with the density-of-states mass. It leaves out capture through excited or hydrogen-like states, other vibrations, Auger capture and light, so a real one can be far larger. The carrier is taken to be in its band, though many oxides trap holes by themselves. A host's atom between the sites, with an empty site beside it, has sometimes just swung aside by about 1 Å, with its bonds whole. A small v is a vacancy.", "notes_with_values_in_HSE06_unless_they_name_another_method": ["In this host HSE06 traps a hole with no defect, about 0.11 eV from its band's edge. So a defect binds one only by as much as its level is deeper than that.", "Some of these results are doubtful; see the notes after them."], "band_gap_eV": {"HSE06": 5.72, "DD-r²SCAN": 6.58, "HISS": 6.58, "r²SCAN": 4.59}, "level_above_valence_band_eV": {"HSE06": 2.16, "DD-r²SCAN": 2.58, "HISS": 2.65, "r²SCAN": 1.5}, "distance_between_the_minima_u½Å": {"HSE06": 7.25, "DD-r²SCAN": 7.07, "HISS": 7.02, "r²SCAN": 7.25}, "longest_move_of_an_atom_Å": {"HSE06": 0.95, "DD-r²SCAN": 0.93, "HISS": 0.92, "r²SCAN": 0.95}, "part_of_each_relaxation_energy_from_ions_beyond_the_cell_eV": 0.28, "states": [{"charge": 1, "net_spin_μB": 1, "structure_in_HSE06": "One S lies between the sites, with 2 O at 1.69 to 2.18 Å and 4 Hf at 2.42 to 3.09 Å.", "relaxation_energy_eV": {"HSE06": 1.46, "DD-r²SCAN": 1.5, "HISS": 1.61, "r²SCAN": 1.28}, "phonon_energy_meV": {"HSE06": 24, "DD-r²SCAN": 23, "HISS": 24, "r²SCAN": 22}, "Huang_Rhys_factor": {"HSE06": 53.0, "DD-r²SCAN": 56.0, "HISS": 58.0, "r²SCAN": 48.0}}, {"charge": 0, "net_spin_μB": 0, "structure_in_HSE06": "One S lies between the sites, with 1 O at 1.70 Å and 5 Hf at 2.45 to 2.93 Å.", "relaxation_energy_eV": {"HSE06": 2.04, "DD-r²SCAN": 2.12, "HISS": 2.19, "r²SCAN": 1.88}, "phonon_energy_meV": {"HSE06": 31, "DD-r²SCAN": 31, "HISS": 32, "r²SCAN": 30}, "Huang_Rhys_factor": {"HSE06": 60.0, "DD-r²SCAN": 62.0, "HISS": 63.0, "r²SCAN": 56.0}}], "electron_capture": {"reaction": "S_O–O_i(+1) + e⁻ → S_O–O_i(0)", "centre": "attractive", "energy_released_eV": {"HSE06": 3.56, "DD-r²SCAN": 4.0, "HISS": 3.92, "r²SCAN": 3.08}, "barrier_on_the_curves_eV": {"HSE06": "not found, as the level stops moving", "DD-r²SCAN": "not found, as the level stops moving", "HISS": "not found, as the level stops moving", "r²SCAN": "not found, as the level stops moving"}, "Marcus's_barrier_eV": {"HSE06": 0.47, "DD-r²SCAN": 0.66, "HISS": 0.54, "r²SCAN": 0.36}, "emitted_light_eV": {"HSE06": 1.52, "DD-r²SCAN": 1.88, "HISS": 1.73, "r²SCAN": 1.2}, "its_width_at_0_K_eV": {"HSE06": 0.39, "DD-r²SCAN": 0.4, "HISS": 0.4, "r²SCAN": 0.38}, "absorbed_light_that_frees_the_carrier_eV": {"HSE06": 5.02, "DD-r²SCAN": 5.5, "HISS": 5.53, "r²SCAN": 4.36}, "no_cross_section": "The curves give none."}, "hole_capture": {"reaction": "S_O–O_i(0) + h⁺ → S_O–O_i(+1)", "centre": "neutral", "energy_released_eV": {"HSE06": 2.16, "DD-r²SCAN": 2.58, "HISS": 2.65, "r²SCAN": 1.5}, "barrier_rests_on_an_extended_curve_in": "r²SCAN", "barrier_on_the_curves_eV": {"r²SCAN": 0.03}, "Marcus's_barrier_eV": {"HSE06": 0.02, "DD-r²SCAN": 0.08, "HISS": 0.08, "r²SCAN": 0.0}, "emitted_light_eV": {"HSE06": 0.7, "DD-r²SCAN": 1.08, "HISS": 1.05, "r²SCAN": 0.22}, "its_width_at_0_K_eV": {"HSE06": 0.42, "DD-r²SCAN": 0.43, "HISS": 0.44}, "absorbed_light_that_frees_the_carrier_eV": {"HSE06": 4.2, "DD-r²SCAN": 4.7, "HISS": 4.84, "r²SCAN": 3.38}, "doubts_on_the_cross_section": "With the coupling at S_O–O_i(0) instead, HSE06 gives 3.5e-19 cm². A value over 1.4e-14 cm² passes what s-wave scattering allows at 300 K, so it only shows that the capture is very fast.", "direct_multiphonon_cross_section_at_300_K_cm²": {"HSE06": 4.2e-16, "DD-r²SCAN": 2.2e-18, "HISS": 4.8e-18, "r²SCAN": 3.4e-14}, "its_range_among_the_hybrids_in_decades": 2.3, "in_HSE06": {"coupling_eV_per_u½Å": 0.016, "coupling_taken_at": "S_O–O_i(+1)", "Sommerfeld_factor_at_300_K": 1.0, "coefficient_at_300_K_cm³_per_s": 2.8e-09, "cross_section_cm²": {"150 K": 3.6e-16, "450 K": 6.2e-16}, "its_activation_energy_near_300_K_eV": 0.02}}, "agreement_between_methods": {"the_level_lies": {"in the gap's lower half": "HSE06, DD-r²SCAN, HISS and r²SCAN"}, "the_electron's_capture_is": {"inverted": "HSE06, DD-r²SCAN, HISS and r²SCAN"}, "the_hole's_capture_is": {"inverted": "HSE06, DD-r²SCAN, HISS and r²SCAN"}, "range_of_λ_among_the_hybrids_as_percent_of_its_mean": 8}, "atoms_in_HSE06": {"orbital_that_takes_the_carrier": "By Löwdin's projections at x = 0.5 and one k-point, which can make like atoms differ, it has 47% on S1 (mostly p), 15% on O3 (mostly p), 12% on O4 (mostly p) and 8% on O1 (mostly p), and 1% on the half of the atoms that is furthest from the defect.", "bonds_and_near_distances_that_change_most_Å_from_+1_to_0": ["Hf6–S1 3.608 → 2.734", "Hf7–S1 3.668 → 2.934", "Hf4–S1 3.087 → 3.739", "Hf5–S1 3.328 → 3.868", "Hf3–S1 2.919 → 2.524", "S1–O4 2.39 → 2.72", "Hf2–S1 2.494 → 2.765"], "columns": "atom | place at x = 0, in Å from the defect's middle | move to x = 1, in Å | moments at x = 0 and 1, in μB | Bader charges likewise", "nearest_atoms": ["S1 | 0.00 0.00 0.00 | 0.50 0.10 0.81 | 0.46 0.00 | 0.33 -0.13", "O1 | -0.01 0.82 1.48 | -0.22 0.48 0.27 | 0.06 0.00 | -1.28 -1.21", "O2 | -0.06 -0.94 -1.96 | -0.06 0.05 -0.01 | 0.01 0.00 | -1.31 -1.37", "O3 | -0.73 -2.08 0.81 | -0.02 -0.03 -0.10 | 0.22 0.00 | -1.27 -1.35", "O4 | 0.62 1.97 -1.22 | -0.05 -0.04 0.01 | 0.18 0.00 | -1.29 -1.36", "Hf1 | -1.96 -0.30 1.38 | 0.10 -0.01 -0.06 | 0.01 0.00 | 2.69 2.70", "Hf2 | 1.74 0.18 -1.78 | -0.14 0.05 0.05 | 0.01 0.00 | 2.72 2.75", "O5 | 2.38 -1.34 -0.35 | -0.15 0.04 0.05 | 0.01 0.00 | -1.40 -1.39", "O6 | -2.47 1.24 -0.05 | 0.12 -0.03 -0.04 | 0.01 0.00 | -1.40 -1.41", "Hf3 | 1.29 2.48 0.82 | -0.01 0.01 -0.05 | 0.01 0.00 | 2.76 2.72", "Hf4 | -1.32 -2.49 -1.26 | 0.04 0.03 -0.01 | 0.00 0.00 | 2.77 2.76", "O7 | 1.80 -1.35 2.26 | 0.12 -0.17 0.12 | 0.00 0.00 | -1.41 -1.41", "Hf5 | -1.26 2.79 -1.30 | 0.01 0.01 -0.03 | 0.00 0.00 | 2.77 2.77", "Hf6 | 0.77 0.13 3.52 | -0.01 0.02 0.00 | 0.01 0.00 | 2.78 2.75", "Hf7 | 3.42 -0.27 1.30 | -0.05 0.02 0.04 | 0.00 0.00 | 2.77 2.77"]}, "curves_in_HSE06": {"columns": "x | Q in u½Å | the cell's energy in eV above its own minimum, of S_O–O_i(+1) | of S_O–O_i(0). Brackets mark a point that the curve leaves out, as one charge's electrons are changing their state there or before it, and a dash one that wasn't obtained.", "points": ["-0.72 | -5.22 | 2.591 | (4.373)", "-0.54 | -3.92 | 1.407 | 3.286", "-0.37 | -2.68 | 0.622 | 2.573", "-0.22 | -1.59 | 0.202 | 2.152", "0.00 | 0.00 | 0.000 | 1.758", "0.12 | 0.91 | 0.049 | 1.578", "0.25 | 1.81 | 0.168 | 1.389", "0.38 | 2.72 | 0.316 | 1.167", "0.50 | 3.62 | 0.462 | 0.900", "0.62 | 4.53 | 0.596 | 0.601", "0.75 | 5.44 | 0.732 | 0.310", "0.88 | 6.34 | 0.909 | 0.088", "1.00 | 7.25 | 1.175 | 0.000", "1.16 | 8.43 | 1.719 | 0.184", "1.29 | 9.34 | (2.327) | 0.623", "1.42 | 10.31 | – | 1.421", "1.56 | 11.28 | – | 2.623"]}, "host_crystal": {"primitive_cell_Å": ["5.1136 0.0000 -0.0068", "0.0000 5.1816 0.0000", "-0.8647 0.0000 5.2237"], "supercell_matrix": [[-1, 2, -1], [1, 2, 1], [2, -1, -1]], "nearest_image_Å": 12.4, "means_over_directions_in_r²SCAN": {"optical_permittivity": 4.55, "static_permittivity": 17.6, "mean_longitudinal_optical_phonon_meV": 83}, "masses_of_one_band_and_valley_in_HSE06": {"electron": {"density_of_states": 1.6, "harmonic_mean": 1.3}, "hole": {"density_of_states": 3.1, "harmonic_mean": 2.7}}}, "notes_on_the_results": {"notes_with_values_in_HSE06_unless_they_name_another_method": ["This S_O–O_i(+1) lies 0.18 eV above the lowest that was found at that charge, and so is metastable. The level between the two charges' lowest states is at 2.34 eV from the valence band's edge.", "In S_O–O_i(+1), S has left its site.", "S_O–O_i(+1) is never the lowest charge if another defect of the same atoms counts at +2 and 0 (a negative U), by at least 0.59 eV: +2 and 0 are equal at 2.93 eV from the valence band's edge.", "In S_O–O_i(0), S has left its site.", "In HSE06, DD-r²SCAN, HISS and r²SCAN the level stops moving along the line before it reaches the conduction band. An excited state, which an extended curve may follow, or other motions could still take it there, so this doesn't show that electrons are captured slowly.", "In HSE06, DD-r²SCAN, HISS and r²SCAN an atom moves by over 0.6 Å, so one straight vibration describes the change only roughly."]}, "run_times": ["HSE06 relaxation and search for lower electronic states in our DFT code, 4 runs (145 atoms): 35 to 55 s each on one H100.", "HSE06 in our DFT code: both charges' relaxations, the points of both curves, and the searches for lower electronic states (145 atoms): 268 s on one H100.", "HSE06 relaxation of the perfect supercell, and band edges in the primitive cell, in our DFT code (144 atoms): 19 s on one H200.", "HSE06 electron–phonon couplings with the band edges in our DFT code (145 atoms): 154 s on one H100.", "DD-r²SCAN in our DFT code: both charges' relaxations, the points of both curves, and the searches for lower electronic states (145 atoms): 344 s on one H100.", "DD-r²SCAN relaxation of the perfect supercell, and band edges in the primitive cell, in our DFT code (144 atoms): 17 s on one H200.", "HISS in our DFT code: both charges' relaxations, the points of both curves, and the searches for lower electronic states (145 atoms): 389 s on one H100.", "HISS relaxation of the perfect supercell, and band edges in the primitive cell, in our DFT code (144 atoms): 49 s on one H200.", "r²SCAN in our DFT code: both charges' relaxations, the points of both curves, and the searches for lower electronic states (145 atoms): 1,324 s on 32 vCPUs (Intel Xeon 6975P-C).", "r²SCAN relaxation of the perfect supercell, and band edges in the primitive cell, in our DFT code (144 atoms): 20 s on 32 vCPUs (AMD EPYC)."]}